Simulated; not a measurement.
{"formula": "Sr2MgMoO6", "space_group": "I4/m", "property": "point defect", "of": {"defect": "O vacancy", "site": ["O", "4e", 0, 0, 0.259]}, "method": {"name": "HSE06 supercell at one k-point, with the atoms held where r²SCAN left them after a search in PBEsol, and corrected for its size", "program": "VASP 6.6.1, with our DFT code for the band gap and the permittivities, and pydefect 0.10.1 for the correction", "known_error": "Seven anion vacancies' levels were 0.5 eV from measured ones on average."}, "notes": ["In such a compound of Mo, HSE06's gap may be too wide as well as too narrow, and the levels' depths err with it.", "The remaining notes are on the crystal's structure and ground state.", "A measured crystal that otherwise matches it is reported with a distortion to a lower symmetry, which the calculated one lacks.", "The gap in r²SCAN is typically 20 to 30% too narrow, by our tests."], "caution": "Some of these results are doubtful; see the notes after them.", "structure": {"cell": {"a": 5.559, "c": 7.96}, "sites": [["Sr", "4d", 0, 0.5, 0.25], ["Mg", "2a", 0, 0, 0], ["Mo", "2b", 0, 0, 0.5], ["O", "4e", 0, 0, 0.259], ["O", "8h", 0.2239, 0.2946, 0]], "relaxed_in": "r²SCAN", "starting_structure": "a calculated one from the Materials Project"}, "values": {"host_band_gap_eV": 3.54, "stable_charges": null, "transition_levels": [{"charges": "+2/+1", "above_valence_band_eV": null, "below_conduction_band_eV": null}, {"charges": "+1/0", "above_valence_band_eV": null, "below_conduction_band_eV": null}]}, "ground_state": {"method": "r²SCAN", "program": "our DFT code", "energy_above_hull_meV_per_atom": 0, "magnetic_order": "none"}, "notes_on_the_results": {"notes": ["Charges from +2 to 0 were calculated, in a supercell of 60 atoms whose images lie 9.6 Å apart. There, at one mean-value k-point, away from Γ, VASP relaxed seven defect structures with PBEsol, and then, with r²SCAN, the best at each charge that the defect held. A relaxation stops, often at its first step in the second functional, once it is predicted to gain under 4 meV more in the first or 8 meV in the second, and that gain is counted. One that runs out of steps may have up to 50 meV left. The size correction (after Kumagai and Oba) uses a static permittivity of 21 to 25 by axis. Of two sites it is on the one that is lowest at a charge of +2, by 0.04 eV in PBEsol. Its other charges were started only there, and on another site its levels may differ.", "VASP then ran HSE06 on two of the defect's structures and on the perfect cell, with the atoms held. Those are the states that were stable in r²SCAN or might become so, and the hybrid hasn't tested any other charge. The valence-band top is the perfect cell's highest level, moved by r²SCAN's step from its k-point to the true top, and the gap of 3.5 eV is HSE06's by our DFT code.", "As the Fermi level rises through the gap, the defect's charge seems to go from +2 to +1, then 0. (+2/+1) isn't settled: at a charge of +1, the study in r²SCAN, with self-interaction taken out, traps its electron, and the hybrid binds it less than that study does, and by under 0.6 eV if at all, on a structure from that study. (+1/0) isn't settled: at a charge of +1, the study in r²SCAN, with self-interaction taken out, traps its electron, and the hybrid binds it less than that study does, and by under 0.6 eV if at all, on a structure from that study. It isn't known whether the defect can turn negative.", "Counting from the valence-band top, the study from r²SCAN's energies, in the same gap, has (+2/+1) at 2.61 eV; (+1/0) not settled. That study's energy at a charge of +1 isn't plain r²SCAN's, whose self-interaction tends to spread a carrier. The trapped electron's energy is taken from its orbital, as calculated in the same structure without that carrier.", "At a charge of +2, its nearest Mo (at first 1.92 Å away) moves about 0.15 Å outwards, and its nearest Mg (at first 2.06 Å away) moves about 0.15 Å outwards.", "With self-interaction taken out, the study in r²SCAN traps an electron 0.93 eV from the conduction-band bottom, at a charge of +1. Methods can differ by half an eV or more on such a carrier, even on one structure.", "These further numbers aren't settled. A state at a charge of +1 isn't counted, since a carrier is bound less than in r²SCAN with its self-interaction taken out. If it is counted, then by HSE06's own states, at +2 and +1, (+2/+1) lies 0.51 eV below the conduction-band bottom."]}, "run_times": {"this_property": ["Our DFT code, r²SCAN single point (10 atoms, 4×4×4 k-mesh): 7 s on 4 vCPUs (AMD EPYC).", "Our DFT code, HSE06 single point with band energies (10 atoms, 4×4×4 k-mesh, bands at 3 k-points): 27 s on 16 vCPUs (AMD EPYC).", "Our DFT code, r²SCAN single point with band energies (10 atoms, 6×6×6 k-mesh, bands at 4 k-points): 8 s on 4 vCPUs (AMD EPYC).", "Our DFT code, r²SCAN DFPT Γ-point phonons, permittivity and Born charges with their ground state (10 atoms, 5×5×5 k-mesh, further k-points of its own for the field's response): 13 s on 16 vCPUs (AMD EPYC).", "pydefect, finite-size charge corrections, 10 runs: 2 to 3 s each on 4 vCPUs (Intel Xeon), summing to 22 s.", "Its runs, timed or not, include those on the perfect crystal, and the semilocal search for the defect's structures."]}}